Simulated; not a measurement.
{"property": "hyperfine couplings of a paramagnetic defect, as ESR and ENDOR would see them", "host": "zinc-blende GaAs", "formula": "GaAs", "defect": "Zn on a site of Ga next to a vacancy of As", "symbol": "Zn_Ga–v_As", "charge": -1, "spin_S": "1/2", "method": "Every coupling is calculated by DFT, and not measured, in the plane-wave PAW program VASP 6.6.1 (a patched build), with the tensors as in Szász, Hornos, Marsman and Gali (Phys. Rev. B 88, 075202). Each is under its method's name: the screened hybrid HSE06; DD-PBE0, an unscreened hybrid with a share of 1/ε∞ = 0.086 of exact exchange (with ε∞ from r²SCAN in our DFT code); the meta-GGA r²SCAN; or the GGA PBEsol. With less exact exchange a trapped carrier tends to spread further. The cell has 216 sites, on r²SCAN's lattice from our DFT code, with one mean-value k-point, a cutoff of 400 eV and the PAW files As_GW, Ga_GW and Zn_GW. The starting structure and the spin came from an earlier search over sites, shapes and spins, in r²SCAN and HSE06 in our DFT code. HSE06 relaxed it at that spin, aiming at forces under 0.05 eV/Å. Each method was then made self-consistent at that one structure and spin, from HSE06's orbitals. To show the one k-point's error, which is probably smaller in the hybrids, PBEsol was also run on a 2×2×2 Monkhorst–Pack mesh. It leaves out the frozen core's polarisation at As, Ga and Zn. No quadrupole coupling is given for Ga, as the field gradient there depends too much on the PAW file or on spin–orbit coupling. The calculation is scalar-relativistic, with no spin–orbit coupling, and so has no g shift and no orbital term. It has no vibrations either. Nuclear spins, moments and abundances are from EasySpin's table, after Stone (IAEA INDC(NDS)-0658 and 0650). For Zn the quadrupole moment is from Stone's later table (INDC(NDS)-0833).", "lab_check": "For nuclei other than transition-metal guests' own, the method passed its check against 73 measured couplings of 45 centres: HSE06's median error in a coupling's size was 7%, with 65 within 30%. DD-PBE0's was 7%, r²SCAN's 10% and PBEsol's 19%. HSE06's median error in 16 measured quadrupole couplings' sizes was 8%, and 58 of 71 centres had the point group of their source's model. Signs weren't checked, and many of the measured values were read from abstracts or from others' tables. Another 8 measured centres have no finished calculation.", "known_error": "In tests in HSE06 on a few centres, the largest coupling of the atom with the most spin changed by up to 7% in a cell twice as large (5 centres, in SiC, AlN, Si₃N₄ and HfO₂), by up to 3% with a higher cutoff and finer grids (9 centres), and by under 1% when relaxed further (10). In the first two of those tests, weaker couplings changed by up to 11% and 6%. All of those were at the Γ point. For five more centres in smaller cells of InGaZnO₄, In₂O₃ and ZnO, three of them at a mean-value point, the higher cutoff and finer grids changed none by over 4%. In narrower gaps the spin reaches further, and the errors are larger: for Se⁺ in Si, in PBEsol, 512 sites on a mesh changed the nearest Si's coupling by about 20%, and a weaker one by over a factor of two. Each PAW file was tested on a few small radicals or free ions, against all-electron X2C in PySCF in the same functional, with the coupling's operator by our own code. Each isotope below has VASP's error in a for the worst test with s-like spin, and for the worst with pure p or d spin, whose a comes from polarisation alone, where there was such a test. Those errors are percentages of the all-electron HSE06 value, and a positive one lies on the side away from zero. With p or d spin, much of r²SCAN's and PBEsol's difference from HSE06 in a is this error in the core's treatment, so b and the atoms' spins compare the functionals more fairly. The field gradients weren't tested in that way. Quadrupole couplings of B, Zn, Ga, Ge and In may be somewhat off. Searching 61 defects again, with three times the random moves, found a lower state at 7 of their 183 stable charges (4%).", "definitions": "Couplings are for H = S·A·I, with the state's whole spin S, and include the sign of the isotope's magnetic moment. The isotropic part a is the contact term. The axial part b is half of the dipolar principal value of largest size, so an axial tensor has a + 2b along its axis and a − b across it. At g = 2, 28.0 MHz splits a line by 1 mT. Vzz is the electric field gradient's principal value of largest size, and η is |Vxx − Vyy|/|Vzz|. In the methods other than HSE06, b and Vzz are from the principal values whose axes lie nearest to HSE06's. An atom's spin is the net spin, in electrons, of all the space that is nearer to it than to any other atom, so a vacancy's is shared among its neighbours. The parts by angular momentum are those within its PAW sphere, which misses much of a diffuse orbital and can take in some of a neighbour's. Places are in Å from the defect's middle. They and the axes are in the Cartesian frame of the primitive cell below. A small v is a vacancy.", "notes": ["In the search this charge was never the lowest, at any Fermi level in the gap, so it would be seen only out of equilibrium, as after light or irradiation."], "structure_in_HSE06": {"in_words": "One Zn lies 0.32 Å from a 4-fold site of Ga, with 3 As at 2.39 to 2.40 Å. A 4-fold site of As is empty, 2.77 Å from the Zn. Of the host's other atoms, these have drawn together: Ga–Ga from 4.01 to 2.88 Å.", "atoms_as_element_x_y_z_spin": ["Zn -0.80 -0.80 -0.80 0.01", "Ga -0.22 2.15 1.82 0.05", "Ga 1.82 2.15 -0.22 0.05", "Ga 2.11 -0.51 2.11 0.40", "As 0.83 -2.05 -2.03 0.00", "As -2.03 -2.05 0.84 0.00", "As -2.04 0.84 -2.03 0.00"]}, "spin_on_all_atoms_by_element": {"HSE06": {"As": 0.34, "Ga": 0.66, "Zn": 0.01}, "DD-PBE0": {"As": 0.36, "Ga": 0.64, "Zn": 0.01}, "r²SCAN": {"As": 0.35, "Ga": 0.65, "Zn": 0.0}, "PBEsol": {"As": 0.37, "Ga": 0.62, "Zn": 0.01}, "PBEsol on the mesh": {"As": 0.39, "Ga": 0.6, "Zn": 0.01}}, "isotopes": {"⁶⁷Zn": {"I": "5/2", "γ/2π_MHz/T": 2.669, "Q_barn": 0.122, "natural_abundance_percent": 4.1, "tests_on_radicals": {"with s-like spin": {"all_electron_a_in_HSE06_MHz": 577, "VASP's_error_percent": {"HSE06": -2, "r²SCAN": -1, "PBEsol": 0}}, "VASP's_error_in_b_in_HSE06_percent": 3}}, "⁶⁹Ga": {"I": "3/2", "γ/2π_MHz/T": 10.248, "Q_barn": 0.171, "natural_abundance_percent": 60.108, "tests_on_radicals": {"with s-like spin": {"all_electron_a_in_HSE06_MHz": 1783, "VASP's_error_percent": {"HSE06": 1, "r²SCAN": -4, "PBEsol": 1}}, "with pure p spin": {"all_electron_a_in_HSE06_MHz": -310, "VASP's_error_percent": {"HSE06": 6, "r²SCAN": 39, "PBEsol": 2}}, "VASP's_error_in_b_in_HSE06_percent": 3}}, "⁷⁵As": {"I": "3/2", "γ/2π_MHz/T": 7.315, "Q_barn": 0.314, "natural_abundance_percent": 100.0, "tests_on_radicals": {"with s-like spin": {"all_electron_a_in_HSE06_MHz": 1127, "VASP's_error_percent": {"HSE06": 2, "r²SCAN": -3, "PBEsol": 3}}, "with pure p spin": {"all_electron_a_in_HSE06_MHz": -25.0, "VASP's_error_percent": {"HSE06": 43, "r²SCAN": 218, "PBEsol": -30}}, "VASP's_error_in_b_in_HSE06_percent": 1}}}, "about_the_shells": "No symmetry was imposed on the runs. The approximate point group has those of the crystal's operations that keep the nearby atoms within 0.07 Å (0.2 Å in a flexible network, if its bonds match), and the main spins and their couplings within 15%, in HSE06 or on a mesh if one was run. Spins and tensors are averaged over it, since the supercell and its k-point often have less symmetry than the defect. Where they split like nuclei by more than that, the group found is too low. A shell is the nuclei of one element that lie about as far from the defect's middle and whose principal values match within about 5% of the largest, by symmetry or by chance. Its values are their mean, and its place, neighbours and axis are those of one of them. Only the defect's own atoms, those with the most spin and the most strongly coupled are given, and none that lies nearly as close to the defect's image in the next cell. The values are for one frozen structure, whose spin can be gathered on fewer atoms than ESR finds. A real centre that hops or tunnels between like distortions shows their average, and one on another of the host's sites may differ.", "approximate_point_group": "Cs", "shells": [{"nucleus": "⁶⁷Zn", "count": 1, "role": "the defect's own", "place_Å": "-0.80 -0.80 -0.80", "from_the_nearest_atom_with_the_most_spin_Å": 4.12, "neighbours": "3 As at 2.39 to 2.40 Å", "spin_on_each_atom": {"HSE06": 0.005, "DD-PBE0": 0.005, "r²SCAN": 0.004, "PBEsol": 0.006, "PBEsol on the mesh": 0.009}, "spin_in_its_sphere_in_HSE06": {"d": 0.001}, "isotropic_a_MHz": {"HSE06": -0.63, "DD-PBE0": -0.35, "r²SCAN": -0.29, "PBEsol": 0.01, "PBEsol on the mesh": 0.02}, "axial_b_MHz": {"HSE06": 0.06, "DD-PBE0": 0.06, "r²SCAN": 0.03, "PBEsol": 0.07, "PBEsol on the mesh": 0.16}, "principal_values_in_HSE06_MHz": [-0.7, -0.68, -0.52], "axis_of_b_in_HSE06": "0.66 0.36 0.66", "quadrupole_coupling_eQVzz/h_MHz": {"HSE06": 43.5, "DD-PBE0": 42.8, "r²SCAN": 43.1, "PBEsol": 41.5, "PBEsol on the mesh": 41.8}, "η_in_HSE06": 0.03}, {"nucleus": "⁶⁹Ga", "count": 1, "role": "the one with the most spin in HSE06", "place_Å": "2.11 -0.51 2.11", "neighbours": "3 As at 2.49 Å", "spin_on_each_atom": {"HSE06": 0.403, "DD-PBE0": 0.365, "r²SCAN": 0.392, "PBEsol": 0.33, "PBEsol on the mesh": 0.31}, "spin_in_its_sphere_in_HSE06": {"s": 0.14, "p": 0.169, "d": -0.002}, "isotropic_a_MHz": {"HSE06": 2205, "DD-PBE0": 2005, "r²SCAN": 2103, "PBEsol": 1830, "PBEsol on the mesh": 1703}, "axial_b_MHz": {"HSE06": 68.3, "DD-PBE0": 61.3, "r²SCAN": 69.4, "PBEsol": 53.8, "PBEsol on the mesh": 51.2}, "principal_values_in_HSE06_MHz": [2342, 2137, 2137], "axis_of_b_in_HSE06": "0.58 -0.57 0.58"}, {"nucleus": "⁶⁹Ga", "count": 2, "place_Å": "-0.22 2.15 1.82", "from_the_nearest_atom_with_the_most_spin_Å": 3.55, "neighbours": "3 As at 2.51 to 2.64 Å and 1 Ga at 2.88 Å", "spin_on_each_atom": {"HSE06": 0.045, "DD-PBE0": 0.045, "r²SCAN": 0.041, "PBEsol": 0.045, "PBEsol on the mesh": 0.052}, "spin_in_its_sphere_in_HSE06": {"s": 0.015, "p": 0.009, "d": 0.007}, "isotropic_a_MHz": {"PBEsol": 221, "PBEsol on the mesh": 318}, "axial_b_MHz": {"HSE06": 8.7, "DD-PBE0": 7.39, "r²SCAN": 9.84, "PBEsol": 6.21, "PBEsol on the mesh": 6.04}, "principal_values_in_HSE06_MHz": [260, 238, 230], "axis_of_b_in_HSE06": "-0.46 -0.19 0.87"}, {"nucleus": "⁷⁵As", "count": 2, "place_Å": "0.81 -2.02 3.60", "from_the_nearest_atom_with_the_most_spin_Å": 2.49, "neighbours": "4 Ga at 2.44 to 2.49 Å", "spin_on_each_atom": {"HSE06": 0.06, "DD-PBE0": 0.058, "r²SCAN": 0.059, "PBEsol": 0.055, "PBEsol on the mesh": 0.054}, "spin_in_its_sphere_in_HSE06": {"s": 0.006, "p": 0.023, "d": 0.002}, "isotropic_a_MHz": {"HSE06": 127, "DD-PBE0": 119, "r²SCAN": 129, "PBEsol": 114, "PBEsol on the mesh": 109}, "axial_b_MHz": {"HSE06": 17.2, "DD-PBE0": 16.6, "r²SCAN": 17.3, "PBEsol": 15.2, "PBEsol on the mesh": 15.3}, "principal_values_in_HSE06_MHz": [162, 112, 108], "axis_of_b_in_HSE06": "0.45 0.64 -0.62", "quadrupole_coupling_eQVzz/h_MHz": {"HSE06": 25.3, "DD-PBE0": 26.9, "r²SCAN": 26.0, "PBEsol": 27.7, "PBEsol on the mesh": 24.8}, "η_in_HSE06": 0.41}, {"nucleus": "⁶⁹Ga", "count": 2, "place_Å": "5.04 -3.44 2.22", "from_the_nearest_atom_with_the_most_spin_Å": 4.14, "neighbours": "4 As at 2.45 to 2.46 Å", "spin_on_each_atom": {"HSE06": 0.028, "DD-PBE0": 0.028, "r²SCAN": 0.027, "PBEsol": 0.027, "PBEsol on the mesh": 0.026}, "spin_in_its_sphere_in_HSE06": {"s": 0.009, "p": 0.012, "d": 0.003}, "isotropic_a_MHz": {"HSE06": 146, "DD-PBE0": 153, "r²SCAN": 148, "PBEsol": 157, "PBEsol on the mesh": 134}, "axial_b_MHz": {"HSE06": 6.15, "DD-PBE0": 5.77, "r²SCAN": 6.51, "PBEsol": 5.23, "PBEsol on the mesh": 5.45}, "principal_values_in_HSE06_MHz": [159, 141, 139], "axis_of_b_in_HSE06": "0.45 -0.42 0.79"}, {"nucleus": "⁷⁵As", "count": 1, "place_Å": "3.61 0.79 3.61", "from_the_nearest_atom_with_the_most_spin_Å": 2.49, "neighbours": "4 Ga at 2.45 to 2.49 Å", "spin_on_each_atom": {"HSE06": 0.055, "DD-PBE0": 0.054, "r²SCAN": 0.054, "PBEsol": 0.051, "PBEsol on the mesh": 0.046}, "spin_in_its_sphere_in_HSE06": {"s": 0.006, "p": 0.021, "d": 0.002}, "isotropic_a_MHz": {"HSE06": 123, "DD-PBE0": 118, "r²SCAN": 124, "PBEsol": 116, "PBEsol on the mesh": 98.3}, "axial_b_MHz": {"HSE06": 15.6, "DD-PBE0": 15.1, "r²SCAN": 15.6, "PBEsol": 13.9, "PBEsol on the mesh": 13.0}, "principal_values_in_HSE06_MHz": [154, 109, 105], "axis_of_b_in_HSE06": "0.64 0.41 0.64", "quadrupole_coupling_eQVzz/h_MHz": {"HSE06": 22.7, "DD-PBE0": 24.5, "r²SCAN": 23.3, "PBEsol": 25.4, "PBEsol on the mesh": 22.3}, "η_in_HSE06": 0.52}, {"nucleus": "⁷⁵As", "count": 2, "place_Å": "0.78 3.61 -1.99", "from_the_nearest_atom_with_the_most_spin_Å": 5.96, "neighbours": "4 Ga at 2.44 to 2.52 Å", "spin_on_each_atom": {"HSE06": 0.026, "DD-PBE0": 0.025, "r²SCAN": 0.027, "PBEsol": 0.025, "PBEsol on the mesh": 0.029}, "spin_in_its_sphere_in_HSE06": {"s": 0.005, "p": 0.011}, "isotropic_a_MHz": {"HSE06": 117, "DD-PBE0": 117, "r²SCAN": 121, "PBEsol": 121, "PBEsol on the mesh": 100}, "axial_b_MHz": {"PBEsol": 6.38, "PBEsol on the mesh": 8.55}, "principal_values_in_HSE06_MHz": [132, 110, 108], "axis_of_b_in_HSE06": "0.55 -0.55 0.63", "quadrupole_coupling_eQVzz/h_MHz": {"HSE06": 25.6, "DD-PBE0": 26.9, "r²SCAN": 26.6, "PBEsol": 27.4, "PBEsol on the mesh": 26.4}, "η_in_HSE06": 0.6}, {"nucleus": "⁶⁹Ga", "count": 1, "place_Å": "5.04 -0.61 5.04", "from_the_nearest_atom_with_the_most_spin_Å": 4.15, "neighbours": "4 As at 2.45 to 2.46 Å", "spin_on_each_atom": {"HSE06": 0.024, "DD-PBE0": 0.025, "r²SCAN": 0.024, "PBEsol": 0.025, "PBEsol on the mesh": 0.022}, "spin_in_its_sphere_in_HSE06": {"s": 0.008, "p": 0.011, "d": 0.003}, "isotropic_a_MHz": {"DD-PBE0": 127, "r²SCAN": 123, "PBEsol": 131, "PBEsol on the mesh": 101}, "axial_b_MHz": {"HSE06": 5.55, "DD-PBE0": 5.26, "r²SCAN": 5.86, "PBEsol": 4.87, "PBEsol on the mesh": 4.6}, "principal_values_in_HSE06_MHz": [131, 115, 114], "axis_of_b_in_HSE06": "-0.46 0.76 -0.46"}], "agreement_between_methods": {"about": "Each is against HSE06. The overlap is 1 − Σ|s − s′|/Σ(|s| + |s′|) over all atoms, and is 1 where their spins are the same. The counts and the mean are over the shells above that have a principal value of 5 MHz or more in HSE06, and the mean is of the changes' sizes, in the principal value whose axis lies nearest to that of HSE06's largest.", "DD-PBE0": {"overlap_of_the_atoms'_spins": 0.95, "shells_with_the_same_sign_of_a": "7 of 7", "same_strongest_shell": true, "mean_change_in_the_largest_principal_value_percent": 5}, "r²SCAN": {"overlap_of_the_atoms'_spins": 0.97, "shells_with_the_same_sign_of_a": "7 of 7", "same_strongest_shell": true, "mean_change_in_the_largest_principal_value_percent": 2}, "PBEsol": {"overlap_of_the_atoms'_spins": 0.91, "shells_with_the_same_sign_of_a": "7 of 7", "same_strongest_shell": true, "mean_change_in_the_largest_principal_value_percent": 8}}, "host_crystal": {"space_group": "F-43m", "primitive_cell_Å": ["2.8340 -2.8341 0.0000", "-2.8340 0.0000 -2.8340", "2.8340 2.8341 0.0000"], "supercell_matrix": [[3, 6, 3], [3, 0, 3], [3, 0, -3]], "nearest_image_Å": 17}, "run_times": ["a rough start in PBEsol or PBEsol+U, an HSE06 relaxation, and the couplings in HSE06 and then in the three other methods, and in PBEsol on a mesh, in VASP (215 atoms): 11,893 s on 32 vCPUs (AMD EPYC)."]}